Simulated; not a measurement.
{"material": "amorphous Ca₀.₉Si₀.₁O₁.₁ on GaN", "family": "amorphous insulators on GaN and silicon carbide", "design": {"channel": "GaN", "host": "Ca", "guest": "Si", "share": 0.1, "nitrogen": 0}, "what": "one periodic stack of amorphous Ca₀.₉Si₀.₁O₁.₁ and GaN(0001), with two interfaces", "formula": "Ca50Ga120H18N120O71Si6", "method": "Quenched from the melt with the learned potential PET-MAD, and partly relaxed in r²SCAN with the channel's inner planes held. The barriers use this stack's line-up, HSE06 edges for the channel, and dielectric-dependent PBE0 edges for the vibrating glass. The channel is two mirrored halves, whose backs are capped with hydrogen and face each other across a gap.", "check_against_measurements": {"summary": "Barriers for holes were compared with 18 photoemission values from three groups, mostly of simple oxides on GaN. A change of insulator within one group's values was 0.63 eV off, against 1.03 eV for predicting no change, but among the metal oxides alone it was hardly better than predicting no change. Barriers for electrons failed the same check (1.6 eV off, no better than no change), and oxynitrides, the interface's own dipole and the other properties are unchecked.", "properties": {"barrier for holes": {"bar": "missed, with an error in a change of 0.63 eV, where 0.5 was allowed and predicting no change gives 1.03", "least_change_taken_as_resolved": "0.65 eV"}}, "failed": {"barrier for electrons": "an error in a change of 1.63 eV, against a bar of 0.50 and 1.60 for predicting no change"}}, "known_limit": "Against 12 measured cases on GaN and SiC, ten of this method's conduction edges were within about 0.8 eV, as often high as low. MgO's was about 3 eV too low, and that of an oxide of Al and Ti 1.5 eV too high. So a change in the barrier for electrons between insulators was no better than predicting none.", "caveats": ["By our own rule, a cell is partly crystallised if its cations' strongest Bragg peak is over half a perfect crystal's. Glassy ones have 0.15 to 0.4 of it, and some lie between.", "The hybrid's gaps of these glasses can miss those of real films by about 2 eV either way. Silica's is 9.9 eV against a measured 8.9 (Afanas'ev and Stesmans, 2000), and MgO's barriers on GaN are 2.3 eV for holes and 0.1 for electrons, against a measured 1.2 and 2.8 (Supardan and colleagues, 2019)."], "quench_ps": 13.8, "partly_crystallised": false, "strongest_bragg_peak_of_the_cations": 0.319, "barriers_ev": {"electrons": 2.3, "holes": -0.183}, "r2scan_gap_at_one_k_point_ev": 0.88, "largest_force_left_ev_angstrom": 0.089, "structure_from_learned_potential": {"lattice_angstrom": [[9.567, 5.524, 0.0], [-9.567, 5.524, 0.0], [0.0, 0.0, 50.842]], "sites_fractional": [["Ga", 0.0129, 0.5057, 0.5538], ["Ga", 0.1698, 0.8349, 0.5531], ["Ga", 0.0101, 0.0023, 0.5534], ["Ga", 0.1711, 0.3328, 0.5496], ["Ga", 0.3419, 0.6714, 0.5503], ["Ga", 0.3385, 0.1685, 0.551], ["Ga", 0.5093, 0.5009, 0.553], ["Ga", 0.6718, 0.8321, 0.5509], ["Ga", 0.5047, 0.0001, 0.5509], ["Ga", 0.6734, 0.335, 0.554], ["Ga", 0.8406, 0.6725, 0.5547], ["Ga", 0.8386, 0.1689, 0.5442], ["N", 0.1747, 0.6701, 0.5391], ["N", 0.3393, 0.0017, 0.5397], ["N", 0.1704, 0.1658, 0.5381], ["N", 0.3395, 0.5019, 0.5397], ["N", 0.5079, 0.8362, 0.538], ["N", 0.5076, 0.3335, 0.5395], ["N", 0.6738, 0.6682, 0.5394], ["N", 0.8411, 0.0014, 0.5403], ["N", 0.6708, 0.1684, 0.539], ["N", 0.8411, 0.5032, 0.5413], ["N", 0.0033, 0.8364, 0.5397], ["N", 0.0051, 0.3364, 0.5386], ["Ga", 0.1674, 0.6674, 0.5009], ["Ga", 0.3331, 0.9996, 0.501], ["Ga", 0.1668, 0.1655, 0.5003], ["Ga", 0.3353, 0.5009, 0.5008], ["Ga", 0.5007, 0.8335, 0.5001], ["Ga", 0.5011, 0.3336, 0.5011], ["Ga", 0.6679, 0.6659, 0.5011], ["Ga", 0.8347, 0.9979, 0.5002], ["Ga", 0.665, 0.1674, 0.5], ["Ga", 0.8344, 0.501, 0.5022], ["Ga", 0.9999, 0.833, 0.5014], ["Ga", 0.0025, 0.3365, 0.4997], ["N", 0.0, 0.5, 0.4882], ["N", 0.1667, 0.8333, 0.4882], ["N", 0.0, 0.0, 0.4882], ["N", 0.1667, 0.3333, 0.4882], ["N", 0.3333, 0.6667, 0.4882], ["N", 0.3333, 0.1667, 0.4882], ["N", 0.5, 0.5, 0.4882], ["N", 0.6667, 0.8333, 0.4882], ["N", 0.5, 0.0, 0.4882], ["N", 0.6667, 0.3333, 0.4882], ["N", 0.8333, 0.6667, 0.4882], ["N", 0.8333, 0.1667, 0.4882], ["Ga", 0.0, 0.5, 0.4497], ["Ga", 0.1667, 0.8333, 0.4497], ["Ga", 0.0, 0.0, 0.4497], ["Ga", 0.1667, 0.3333, 0.4497], ["Ga", 0.3333, 0.6667, 0.4497], ["Ga", 0.3333, 0.1667, 0.4497], ["Ga", 0.5, 0.5, 0.4497], ["Ga", 0.6667, 0.8333, 0.4497], ["Ga", 0.5, 0.0, 0.4497], ["Ga", 0.6667, 0.3333, 0.4497], ["Ga", 0.8333, 0.6667, 0.4497], ["Ga", 0.8333, 0.1667, 0.4497], ["N", 0.1667, 0.6667, 0.4371], ["N", 0.3333, 1.0, 0.4371], ["N", 0.1667, 0.1667, 0.4371], ["N", 0.3333, 0.5, 0.4371], ["N", 0.5, 0.8333, 0.4371], ["N", 0.5, 0.3333, 0.4371], ["N", 0.6667, 0.6667, 0.4371], ["N", 0.8333, 1.0, 0.4371], ["N", 0.6667, 0.1667, 0.4371], ["N", 0.8333, 0.5, 0.4371], ["N", 0.0, 0.8333, 0.4371], ["N", 1.0, 0.3333, 0.4371], ["Ga", 0.1667, 0.6667, 0.3986], ["Ga", 0.3333, 1.0, 0.3986], ["Ga", 0.1667, 0.1667, 0.3986], ["Ga", 0.3333, 0.5, 0.3986], ["Ga", 0.5, 0.8333, 0.3986], ["Ga", 0.5, 0.3333, 0.3986], ["Ga", 0.6667, 0.6667, 0.3986], ["Ga", 0.8333, 1.0, 0.3986], ["Ga", 0.6667, 0.1667, 0.3986], ["Ga", 0.8333, 0.5, 0.3986], ["Ga", 0.0, 0.8333, 0.3986], ["Ga", 1.0, 0.3333, 0.3986], ["N", 0.0, 0.5, 0.386], ["N", 0.1667, 0.8333, 0.386], ["N", 0.0, 0.0, 0.386], ["N", 0.1667, 0.3333, 0.386], ["N", 0.3333, 0.6667, 0.386], ["N", 0.3333, 0.1667, 0.386], ["N", 0.5, 0.5, 0.386], ["N", 0.6667, 0.8333, 0.386], ["N", 0.5, 0.0, 0.386], ["N", 0.6667, 0.3333, 0.386], ["N", 0.8333, 0.6667, 0.386], ["N", 0.8333, 0.1667, 0.386], ["Ga", 0.0, 0.5, 0.3475], ["Ga", 0.1667, 0.8333, 0.3475], ["Ga", 0.0, 0.0, 0.3475], ["Ga", 0.1667, 0.3333, 0.3475], ["Ga", 0.3333, 0.6667, 0.3475], ["Ga", 0.3333, 0.1667, 0.3475], ["Ga", 0.5, 0.5, 0.3475], ["Ga", 0.6667, 0.8333, 0.3475], ["Ga", 0.5, 0.0, 0.3475], ["Ga", 0.6667, 0.3333, 0.3475], ["Ga", 0.8333, 0.6667, 0.3475], ["Ga", 0.8333, 0.1667, 0.3475], ["N", 0.1667, 0.6667, 0.3349], ["N", 0.3333, 1.0, 0.3349], ["N", 0.1667, 0.1667, 0.3349], ["N", 0.3333, 0.5, 0.3349], ["N", 0.5, 0.8333, 0.3349], ["N", 0.5, 0.3333, 0.3349], ["N", 0.6667, 0.6667, 0.3349], ["N", 0.8333, 1.0, 0.3349], ["N", 0.6667, 0.1667, 0.3349], ["N", 0.8333, 0.5, 0.3349], ["N", 0.0, 0.8333, 0.3349], ["N", 1.0, 0.3333, 0.3349], ["H", 0.3333, 1.0, 0.3149], ["H", 0.1667, 0.1667, 0.3149], ["H", 0.3333, 0.5, 0.3149], ["H", 0.5, 0.8333, 0.3149], ["H", 0.6667, 0.6667, 0.3149], ["H", 0.6667, 0.1667, 0.3149], ["H", 0.8333, 0.5, 0.3149], ["H", 0.0, 0.8333, 0.3149], ["H", 1.0, 0.3333, 0.3149], ["Ga", 0.0001, 0.4947, 0.0009], ["Ga", 0.1627, 0.8251, 0.9993], ["Ga", 0.0009, 0.9954, 0.9971], ["Ga", 0.1742, 0.3331, 0.9961], ["Ga", 0.3307, 0.6661, 0.0038], ["Ga", 0.3499, 0.1687, 0.0013], ["Ga", 0.4997, 0.5027, 0.9991], ["Ga", 0.6686, 0.836, 0.9974], ["Ga", 0.5004, 0.0006, 0.0052], ["Ga", 0.6408, 0.3161, 0.9997], ["Ga", 0.8303, 0.6628, 0.0059], ["Ga", 0.8378, 0.1677, 0.9969], ["N", 0.1614, 0.6639, 0.0144], ["N", 0.3282, 0.9914, 0.0126], ["N", 0.1725, 0.1617, 0.0102], ["N", 0.3335, 0.5, 0.0128], ["N", 0.5027, 0.8346, 0.0132], ["N", 0.4983, 0.3419, 0.0153], ["N", 0.6672, 0.6703, 0.0124], ["N", 0.8359, 0.0009, 0.0111], ["N", 0.6698, 0.1665, 0.0123], ["N", 0.8231, 0.4884, 0.0098], ["N", 0.0002, 0.8287, 0.0125], ["N", 0.0036, 0.3295, 0.0116], ["Ga", 0.1659, 0.6667, 0.052], ["Ga", 0.3314, 0.9988, 0.0518], ["Ga", 0.167, 0.1667, 0.0496], ["Ga", 0.3326, 0.498, 0.0509], ["Ga", 0.5013, 0.8329, 0.0518], ["Ga", 0.4999, 0.3351, 0.0524], ["Ga", 0.6646, 0.6671, 0.0513], ["Ga", 0.8339, 0.0004, 0.0498], ["Ga", 0.6695, 0.1679, 0.0514], ["Ga", 0.8322, 0.4971, 0.0511], ["Ga", 0.0017, 0.8351, 0.0514], ["Ga", 0.0012, 0.3317, 0.0502], ["N", 0.0, 0.5, 0.0637], ["N", 0.1667, 0.8333, 0.0637], ["N", 0.0, 0.0, 0.0637], ["N", 0.1667, 0.3333, 0.0637], ["N", 0.3333, 0.6667, 0.0637], ["N", 0.3333, 0.1667, 0.0637], ["N", 0.5, 0.5, 0.0637], ["N", 0.6667, 0.8333, 0.0637], ["N", 0.5, 0.0, 0.0637], ["N", 0.6667, 0.3333, 0.0637], ["N", 0.8333, 0.6667, 0.0637], ["N", 0.8333, 0.1667, 0.0637], ["Ga", 0.0, 0.5, 0.1022], ["Ga", 0.1667, 0.8333, 0.1022], ["Ga", 0.0, 0.0, 0.1022], ["Ga", 0.1667, 0.3333, 0.1022], ["Ga", 0.3333, 0.6667, 0.1022], ["Ga", 0.3333, 0.1667, 0.1022], ["Ga", 0.5, 0.5, 0.1022], ["Ga", 0.6667, 0.8333, 0.1022], ["Ga", 0.5, 0.0, 0.1022], ["Ga", 0.6667, 0.3333, 0.1022], ["Ga", 0.8333, 0.6667, 0.1022], ["Ga", 0.8333, 0.1667, 0.1022], ["N", 0.1667, 0.6667, 0.1148], ["N", 0.3333, 1.0, 0.1148], ["N", 0.1667, 0.1667, 0.1148], ["N", 0.3333, 0.5, 0.1148], ["N", 0.5, 0.8333, 0.1148], ["N", 0.5, 0.3333, 0.1148], ["N", 0.6667, 0.6667, 0.1148], ["N", 0.8333, 1.0, 0.1148], ["N", 0.6667, 0.1667, 0.1148], ["N", 0.8333, 0.5, 0.1148], ["N", 0.0, 0.8333, 0.1148], ["N", 1.0, 0.3333, 0.1148], ["Ga", 0.1667, 0.6667, 0.1532], ["Ga", 0.3333, 1.0, 0.1532], ["Ga", 0.1667, 0.1667, 0.1532], ["Ga", 0.3333, 0.5, 0.1532], ["Ga", 0.5, 0.8333, 0.1532], ["Ga", 0.5, 0.3333, 0.1532], ["Ga", 0.6667, 0.6667, 0.1532], ["Ga", 0.8333, 1.0, 0.1532], ["Ga", 0.6667, 0.1667, 0.1532], ["Ga", 0.8333, 0.5, 0.1532], ["Ga", 0.0, 0.8333, 0.1532], ["Ga", 1.0, 0.3333, 0.1532], ["N", 0.0, 0.5, 0.1658], ["N", 0.1667, 0.8333, 0.1658], ["N", 0.0, 0.0, 0.1658], ["N", 0.1667, 0.3333, 0.1658], ["N", 0.3333, 0.6667, 0.1658], ["N", 0.3333, 0.1667, 0.1658], ["N", 0.5, 0.5, 0.1658], ["N", 0.6667, 0.8333, 0.1658], ["N", 0.5, 0.0, 0.1658], ["N", 0.6667, 0.3333, 0.1658], ["N", 0.8333, 0.6667, 0.1658], ["N", 0.8333, 0.1667, 0.1658], ["Ga", 0.0, 0.5, 0.2043], ["Ga", 0.1667, 0.8333, 0.2043], ["Ga", 0.0, 0.0, 0.2043], ["Ga", 0.1667, 0.3333, 0.2043], ["Ga", 0.3333, 0.6667, 0.2043], ["Ga", 0.3333, 0.1667, 0.2043], ["Ga", 0.5, 0.5, 0.2043], ["Ga", 0.6667, 0.8333, 0.2043], ["Ga", 0.5, 0.0, 0.2043], ["Ga", 0.6667, 0.3333, 0.2043], ["Ga", 0.8333, 0.6667, 0.2043], ["Ga", 0.8333, 0.1667, 0.2043], ["N", 0.1667, 0.6667, 0.2169], ["N", 0.3333, 1.0, 0.2169], ["N", 0.1667, 0.1667, 0.2169], ["N", 0.3333, 0.5, 0.2169], ["N", 0.5, 0.8333, 0.2169], ["N", 0.5, 0.3333, 0.2169], ["N", 0.6667, 0.6667, 0.2169], ["N", 0.8333, 1.0, 0.2169], ["N", 0.6667, 0.1667, 0.2169], ["N", 0.8333, 0.5, 0.2169], ["N", 0.0, 0.8333, 0.2169], ["N", 1.0, 0.3333, 0.2169], ["H", 0.3333, 1.0, 0.237], ["H", 0.1667, 0.1667, 0.237], ["H", 0.3333, 0.5, 0.237], ["H", 0.5, 0.8333, 0.237], ["H", 0.6667, 0.6667, 0.237], ["H", 0.6667, 0.1667, 0.237], ["H", 0.8333, 0.5, 0.237], ["H", 0.0, 0.8333, 0.237], ["H", 1.0, 0.3333, 0.237], ["Ca", 0.414, 0.1263, 0.8917], ["Ca", 0.9591, 0.8586, 0.8634], ["O", 0.8463, 0.7879, 0.6551], ["O", 0.9666, 0.4322, 0.8528], ["O", 0.3661, 0.5007, 0.8127], ["O", 0.3876, 0.7959, 0.6921], ["O", 0.966, 0.7118, 0.8931], ["O", 0.3376, 0.1956, 0.8016], ["Si", 0.1764, 0.6619, 0.9538], ["O", 0.9734, 0.4891, 0.7963], ["Ca", 0.0397, 0.3727, 0.7667], ["Ca", 0.75, 0.4768, 0.8955], ["O", 0.5485, 0.6101, 0.7516], ["Ca", 0.4644, 0.6517, 0.9443], ["O", 0.8687, 0.1236, 0.7767], ["O", 0.2374, 0.5574, 0.6424], ["Ca", 0.3314, 0.4875, 0.6097], ["O", 0.3208, 0.6893, 0.9682], ["O", 0.5777, 0.2089, 0.6445], ["O", 0.946, 0.9704, 0.9035], ["Ca", 0.0681, 0.7062, 0.777], ["Ca", 0.9096, 0.8174, 0.7246], ["O", 0.6555, 0.4915, 0.7995], ["O", 0.4927, 0.5073, 0.6399], ["Si", 0.4875, 0.1845, 0.7203], ["O", 0.0043, 0.7482, 0.6917], ["O", 0.6343, 0.7758, 0.8059], ["Ca", 0.503, 0.3149, 0.6148], ["O", 0.6615, 0.4666, 0.8551], ["O", 0.6449, 0.8297, 0.962], ["O", 0.212, 0.2243, 0.6292], ["Ca", 0.5731, 0.4849, 0.716], ["O", 0.3848, 0.7024, 0.5876], ["O", 0.5393, 0.8936, 0.7536], ["O", 0.2986, 0.8373, 0.7893], ["O", 0.7385, 0.0797, 0.8439], ["Si", 0.8793, 0.6716, 0.6693], ["Ca", 0.8745, 0.2584, 0.8166], ["O", 0.0397, 0.0313, 0.5907], ["O", 0.5187, 0.4998, 0.5883], ["Ca", 0.4384, 0.9875, 0.6639], ["Ca", 0.0554, 0.8632, 0.6207], ["O", 0.4139, 0.5275, 0.6971], ["O", 0.4237, 0.0657, 0.8507], ["O", 0.0692, 0.2448, 0.9005], ["O", 0.8452, 0.684, 0.5908], ["Ca", 0.7471, 0.3907, 0.77], ["O", 0.7809, 0.9227, 0.711], ["O", 0.6616, 0.8372, 0.5878], ["Ca", 0.8649, 0.5454, 0.8299], ["O", 0.9385, 0.6159, 0.645], ["Si", 0.526, 0.8447, 0.5986], ["O", 0.8315, 0.1776, 0.961], ["Ca", 0.8648, 0.5082, 0.6063], ["O", 0.1177, 0.2201, 0.6872], ["Ca", 0.5293, 0.9476, 0.8635], ["Ca", 0.6635, 0.2074, 0.9335], ["O", 0.2717, 0.7201, 0.8535], ["Ca", 0.7558, 0.308, 0.676], ["Ca", 0.2436, 0.2665, 0.8331], ["Ca", 0.1691, 0.522, 0.8266], ["O", 0.422, 0.2503, 0.6997], ["O", 0.7552, 0.539, 0.6857], ["Ca", 0.3832, 0.2935, 0.9436], ["O", 0.5468, 0.3009, 0.7444], ["O", 0.597, 0.149, 0.706], ["O", 0.8575, 0.3576, 0.9104], ["Ca", 0.5558, 0.7652, 0.7204], ["Ca", 0.8306, 0.9925, 0.9406], ["O", 0.2013, 0.3048, 0.7508], ["Ca", 0.2438, 0.8775, 0.8305], ["Ca", 0.9519, 0.5365, 0.7204], ["O", 0.2158, 0.1075, 0.9154], ["O", 0.0602, 0.964, 0.7513], ["Ca", 0.8712, 0.2322, 0.8774], ["O", 0.1643, 0.3073, 0.5854], ["O", 0.5489, 0.3157, 0.9157], ["Ca", 0.1958, 0.1395, 0.7233], ["Ca", 0.0526, 0.8716, 0.9292], ["O", 0.1626, 0.6038, 0.7431], ["O", 0.3169, 0.1769, 0.5872], ["Ca", 0.156, 0.6799, 0.6717], ["Ca", 0.03, 0.3558, 0.9363], ["Ca", 0.5756, 0.586, 0.8303], ["O", 0.1588, 0.7977, 0.9621], ["O", 0.2348, 0.8625, 0.6439], ["Ca", 0.4368, 0.7019, 0.7822], ["O", 0.0408, 0.5051, 0.589], ["O", 0.5316, 0.9851, 0.5869], ["Ca", 0.0955, 0.6097, 0.8836], ["O", 0.1933, 0.6273, 0.924], ["O", 0.4926, 0.1991, 0.9739], ["Ca", 0.6791, 0.6785, 0.6166], ["O", 0.197, 0.3371, 0.9609], ["Si", 0.1788, 0.1798, 0.5987], ["O", 0.5692, 0.0476, 0.9026], ["O", 0.6388, 0.1891, 0.7957], ["Ca", 0.7518, 0.0957, 0.7375], ["O", 0.0011, 0.7759, 0.8254], ["O", 0.8362, 0.1769, 0.6521], ["O", 0.6796, 0.3142, 0.5899], ["Ca", 0.4169, 0.3936, 0.7759], ["Ca", 0.6725, 0.9924, 0.7987], ["Ca", 0.7384, 0.6939, 0.7779], ["Ca", 0.194, 0.4394, 0.7142], ["Ca", 0.0615, 0.3416, 0.6552], ["O", 0.1366, 0.0957, 0.8662], ["Ca", 0.2107, 0.7005, 0.6127], ["Si", 0.0963, 0.1146, 0.8965], ["O", 0.022, 0.4543, 0.6868], ["Ca", 0.4437, 0.6657, 0.6626], ["Ca", 0.6889, 0.1442, 0.6183], ["Ca", 0.0674, 0.1165, 0.7811], ["Ca", 0.418, 0.0713, 0.7774], ["Ca", 0.8918, 0.0267, 0.6742], ["O", 0.1602, 0.8285, 0.5878], ["O", 0.5092, 0.5042, 0.9637], ["O", 0.863, 0.3315, 0.7399], ["O", 0.3545, 0.0467, 0.7331], ["Ca", 0.3283, 0.831, 0.7334], ["O", 0.5327, 0.855, 0.6302], ["O", 0.0378, 0.5236, 0.9655], ["O", 0.0843, 0.2841, 0.8134], ["Ca", 0.5493, 0.2629, 0.8269], ["O", 0.8644, 0.6316, 0.7509], ["O", 0.9771, 0.9505, 0.9627], ["Ca", 0.3431, 0.3321, 0.6683]]}, "structure_after_r2scan": {"lattice_angstrom": [[9.567, 5.524, 0.0], [-9.567, 5.524, 0.0], [0.0, 0.0, 50.842]], "sites_fractional": [["Ga", 0.0083, 0.5049, 0.5542], ["Ga", 0.1647, 0.8332, 0.5535], ["Ga", 0.0052, 0.9998, 0.5531], ["Ga", 0.1666, 0.3304, 0.5493], ["Ga", 0.3365, 0.6685, 0.55], ["Ga", 0.3339, 0.1665, 0.551], ["Ga", 0.5027, 0.4987, 0.5538], ["Ga", 0.6674, 0.8296, 0.5509], ["Ga", 0.5003, 0.9972, 0.551], ["Ga", 0.6665, 0.3317, 0.555], ["Ga", 0.8347, 0.6695, 0.5553], ["Ga", 0.8353, 0.1678, 0.5452], ["N", 0.1705, 0.6692, 0.5391], ["N", 0.3354, 0.9998, 0.5397], ["N", 0.1661, 0.1634, 0.5378], ["N", 0.3346, 0.4996, 0.5394], ["N", 0.5039, 0.8338, 0.5378], ["N", 0.5031, 0.3323, 0.5398], ["N", 0.6685, 0.6651, 0.5395], ["N", 0.8367, 0.9997, 0.5401], ["N", 0.6669, 0.1665, 0.5394], ["N", 0.8354, 0.5001, 0.5416], ["N", 0.9979, 0.8334, 0.5397], ["N", 0.0012, 0.3355, 0.5387], ["Ga", 0.1668, 0.6673, 0.5011], ["Ga", 0.3325, 0.9994, 0.5012], ["Ga", 0.1665, 0.1654, 0.5003], ["Ga", 0.3349, 0.5006, 0.501], ["Ga", 0.5003, 0.8333, 0.5002], ["Ga", 0.5009, 0.3337, 0.5016], ["Ga", 0.6674, 0.6653, 0.5015], ["Ga", 0.8343, 0.998, 0.5005], ["Ga", 0.6647, 0.1675, 0.5005], ["Ga", 0.8335, 0.5006, 0.5026], ["Ga", 0.9991, 0.8325, 0.5016], ["Ga", 0.0018, 0.3363, 0.5001], ["N", 0.0, 0.5, 0.4882], ["N", 0.1667, 0.8333, 0.4882], ["N", 0.0, 0.0, 0.4882], ["N", 0.1667, 0.3333, 0.4882], ["N", 0.3333, 0.6667, 0.4882], ["N", 0.3333, 0.1667, 0.4882], ["N", 0.5, 0.5, 0.4882], ["N", 0.6667, 0.8333, 0.4882], ["N", 0.5, 0.0, 0.4882], ["N", 0.6667, 0.3333, 0.4882], ["N", 0.8333, 0.6667, 0.4882], ["N", 0.8333, 0.1667, 0.4882], ["Ga", 0.0, 0.5, 0.4497], ["Ga", 0.1667, 0.8333, 0.4497], ["Ga", 0.0, 0.0, 0.4497], ["Ga", 0.1667, 0.3333, 0.4497], ["Ga", 0.3333, 0.6667, 0.4497], ["Ga", 0.3333, 0.1667, 0.4497], ["Ga", 0.5, 0.5, 0.4497], ["Ga", 0.6667, 0.8333, 0.4497], ["Ga", 0.5, 0.0, 0.4497], ["Ga", 0.6667, 0.3333, 0.4497], ["Ga", 0.8333, 0.6667, 0.4497], ["Ga", 0.8333, 0.1667, 0.4497], ["N", 0.1667, 0.6667, 0.4371], ["N", 0.3333, 1.0, 0.4371], ["N", 0.1667, 0.1667, 0.4371], ["N", 0.3333, 0.5, 0.4371], ["N", 0.5, 0.8333, 0.4371], ["N", 0.5, 0.3333, 0.4371], ["N", 0.6667, 0.6667, 0.4371], ["N", 0.8333, 1.0, 0.4371], ["N", 0.6667, 0.1667, 0.4371], ["N", 0.8333, 0.5, 0.4371], ["N", 0.0, 0.8333, 0.4371], ["N", 1.0, 0.3333, 0.4371], ["Ga", 0.1667, 0.6667, 0.3986], ["Ga", 0.3333, 1.0, 0.3986], ["Ga", 0.1667, 0.1667, 0.3986], ["Ga", 0.3333, 0.5, 0.3986], ["Ga", 0.5, 0.8333, 0.3986], ["Ga", 0.5, 0.3333, 0.3986], ["Ga", 0.6667, 0.6667, 0.3986], ["Ga", 0.8333, 1.0, 0.3986], ["Ga", 0.6667, 0.1667, 0.3986], ["Ga", 0.8333, 0.5, 0.3986], ["Ga", 0.0, 0.8333, 0.3986], ["Ga", 1.0, 0.3333, 0.3986], ["N", 0.0, 0.5, 0.386], ["N", 0.1667, 0.8333, 0.386], ["N", 0.0, 0.0, 0.386], ["N", 0.1667, 0.3333, 0.386], ["N", 0.3333, 0.6667, 0.386], ["N", 0.3333, 0.1667, 0.386], ["N", 0.5, 0.5, 0.386], ["N", 0.6667, 0.8333, 0.386], ["N", 0.5, 0.0, 0.386], ["N", 0.6667, 0.3333, 0.386], ["N", 0.8333, 0.6667, 0.386], ["N", 0.8333, 0.1667, 0.386], ["Ga", 0.0, 0.5, 0.3475], ["Ga", 0.1667, 0.8333, 0.3475], ["Ga", 0.0, 0.0, 0.3475], ["Ga", 0.1667, 0.3333, 0.3475], ["Ga", 0.3333, 0.6667, 0.3475], ["Ga", 0.3333, 0.1667, 0.3475], ["Ga", 0.5, 0.5, 0.3475], ["Ga", 0.6667, 0.8333, 0.3475], ["Ga", 0.5, 0.0, 0.3475], ["Ga", 0.6667, 0.3333, 0.3475], ["Ga", 0.8333, 0.6667, 0.3475], ["Ga", 0.8333, 0.1667, 0.3475], ["N", 0.1667, 0.6667, 0.3349], ["N", 0.3333, 1.0, 0.3349], ["N", 0.1667, 0.1667, 0.3349], ["N", 0.3333, 0.5, 0.3349], ["N", 0.5, 0.8333, 0.3349], ["N", 0.5, 0.3333, 0.3349], ["N", 0.6667, 0.6667, 0.3349], ["N", 0.8333, 1.0, 0.3349], ["N", 0.6667, 0.1667, 0.3349], ["N", 0.8333, 0.5, 0.3349], ["N", 0.0, 0.8333, 0.3349], ["N", 1.0, 0.3333, 0.3349], ["H", 0.3333, 1.0, 0.3149], ["H", 0.1667, 0.1667, 0.3149], ["H", 0.3333, 0.5, 0.3149], ["H", 0.5, 0.8333, 0.3149], ["H", 0.6667, 0.6667, 0.3149], ["H", 0.6667, 0.1667, 0.3149], ["H", 0.8333, 0.5, 0.3149], ["H", 0.0, 0.8333, 0.3149], ["H", 1.0, 0.3333, 0.3149], ["Ga", 0.9997, 0.4984, 0.0013], ["Ga", 0.1607, 0.8276, 0.9995], ["Ga", 0.0001, 0.9973, 0.997], ["Ga", 0.1672, 0.3351, 0.9963], ["Ga", 0.3301, 0.6705, 0.0022], ["Ga", 0.3456, 0.1657, 0.0023], ["Ga", 0.4944, 0.5025, 0.9985], ["Ga", 0.6668, 0.8406, 0.9973], ["Ga", 0.4996, 0.0151, 0.001], ["Ga", 0.6465, 0.3153, 0.0012], ["Ga", 0.828, 0.6651, 0.0056], ["Ga", 0.8334, 0.1705, 0.9978], ["N", 0.162, 0.6668, 0.0143], ["N", 0.3239, 0.991, 0.0136], ["N", 0.1715, 0.1653, 0.0102], ["N", 0.3301, 0.5025, 0.0126], ["N", 0.5003, 0.8424, 0.0115], ["N", 0.4981, 0.341, 0.0141], ["N", 0.6632, 0.6703, 0.0119], ["N", 0.8359, 0.0032, 0.0111], ["N", 0.6709, 0.1671, 0.0144], ["N", 0.8231, 0.4919, 0.0106], ["N", 0.9976, 0.83, 0.0126], ["N", 0.0007, 0.3326, 0.0121], ["Ga", 0.1665, 0.6672, 0.0517], ["Ga", 0.332, 0.9981, 0.0517], ["Ga", 0.1668, 0.167, 0.0497], ["Ga", 0.3319, 0.499, 0.0505], ["Ga", 0.5009, 0.8352, 0.0504], ["Ga", 0.4998, 0.3352, 0.0519], ["Ga", 0.6639, 0.6673, 0.051], ["Ga", 0.8337, 0.0008, 0.0496], ["Ga", 0.6684, 0.1663, 0.0519], ["Ga", 0.8321, 0.4975, 0.0511], ["Ga", 0.0018, 0.8352, 0.0513], ["Ga", 0.0004, 0.332, 0.0503], ["N", 0.0, 0.5, 0.0637], ["N", 0.1667, 0.8333, 0.0637], ["N", 0.0, 0.0, 0.0637], ["N", 0.1667, 0.3333, 0.0637], ["N", 0.3333, 0.6667, 0.0637], ["N", 0.3333, 0.1667, 0.0637], ["N", 0.5, 0.5, 0.0637], ["N", 0.6667, 0.8333, 0.0637], ["N", 0.5, 0.0, 0.0637], ["N", 0.6667, 0.3333, 0.0637], ["N", 0.8333, 0.6667, 0.0637], ["N", 0.8333, 0.1667, 0.0637], ["Ga", 0.0, 0.5, 0.1022], ["Ga", 0.1667, 0.8333, 0.1022], ["Ga", 0.0, 0.0, 0.1022], ["Ga", 0.1667, 0.3333, 0.1022], ["Ga", 0.3333, 0.6667, 0.1022], ["Ga", 0.3333, 0.1667, 0.1022], ["Ga", 0.5, 0.5, 0.1022], ["Ga", 0.6667, 0.8333, 0.1022], ["Ga", 0.5, 0.0, 0.1022], ["Ga", 0.6667, 0.3333, 0.1022], ["Ga", 0.8333, 0.6667, 0.1022], ["Ga", 0.8333, 0.1667, 0.1022], ["N", 0.1667, 0.6667, 0.1148], ["N", 0.3333, 1.0, 0.1148], ["N", 0.1667, 0.1667, 0.1148], ["N", 0.3333, 0.5, 0.1148], ["N", 0.5, 0.8333, 0.1148], ["N", 0.5, 0.3333, 0.1148], ["N", 0.6667, 0.6667, 0.1148], ["N", 0.8333, 1.0, 0.1148], ["N", 0.6667, 0.1667, 0.1148], ["N", 0.8333, 0.5, 0.1148], ["N", 0.0, 0.8333, 0.1148], ["N", 1.0, 0.3333, 0.1148], ["Ga", 0.1667, 0.6667, 0.1532], ["Ga", 0.3333, 1.0, 0.1532], ["Ga", 0.1667, 0.1667, 0.1532], ["Ga", 0.3333, 0.5, 0.1532], ["Ga", 0.5, 0.8333, 0.1532], ["Ga", 0.5, 0.3333, 0.1532], ["Ga", 0.6667, 0.6667, 0.1532], ["Ga", 0.8333, 1.0, 0.1532], ["Ga", 0.6667, 0.1667, 0.1532], ["Ga", 0.8333, 0.5, 0.1532], ["Ga", 0.0, 0.8333, 0.1532], ["Ga", 1.0, 0.3333, 0.1532], ["N", 0.0, 0.5, 0.1658], ["N", 0.1667, 0.8333, 0.1658], ["N", 0.0, 0.0, 0.1658], ["N", 0.1667, 0.3333, 0.1658], ["N", 0.3333, 0.6667, 0.1658], ["N", 0.3333, 0.1667, 0.1658], ["N", 0.5, 0.5, 0.1658], ["N", 0.6667, 0.8333, 0.1658], ["N", 0.5, 0.0, 0.1658], ["N", 0.6667, 0.3333, 0.1658], ["N", 0.8333, 0.6667, 0.1658], ["N", 0.8333, 0.1667, 0.1658], ["Ga", 0.0, 0.5, 0.2043], ["Ga", 0.1667, 0.8333, 0.2043], ["Ga", 0.0, 0.0, 0.2043], ["Ga", 0.1667, 0.3333, 0.2043], ["Ga", 0.3333, 0.6667, 0.2043], ["Ga", 0.3333, 0.1667, 0.2043], ["Ga", 0.5, 0.5, 0.2043], ["Ga", 0.6667, 0.8333, 0.2043], ["Ga", 0.5, 0.0, 0.2043], ["Ga", 0.6667, 0.3333, 0.2043], ["Ga", 0.8333, 0.6667, 0.2043], ["Ga", 0.8333, 0.1667, 0.2043], ["N", 0.1667, 0.6667, 0.2169], ["N", 0.3333, 1.0, 0.2169], ["N", 0.1667, 0.1667, 0.2169], ["N", 0.3333, 0.5, 0.2169], ["N", 0.5, 0.8333, 0.2169], ["N", 0.5, 0.3333, 0.2169], ["N", 0.6667, 0.6667, 0.2169], ["N", 0.8333, 1.0, 0.2169], ["N", 0.6667, 0.1667, 0.2169], ["N", 0.8333, 0.5, 0.2169], ["N", 0.0, 0.8333, 0.2169], ["N", 1.0, 0.3333, 0.2169], ["H", 0.3333, 1.0, 0.237], ["H", 0.1667, 0.1667, 0.237], ["H", 0.3333, 0.5, 0.237], ["H", 0.5, 0.8333, 0.237], ["H", 0.6667, 0.6667, 0.237], ["H", 0.6667, 0.1667, 0.237], ["H", 0.8333, 0.5, 0.237], ["H", 0.0, 0.8333, 0.237], ["H", 1.0, 0.3333, 0.237], ["Ca", 0.403, 0.1588, 0.8888], ["Ca", 0.9066, 0.8436, 0.863], ["O", 0.8083, 0.7812, 0.6569], ["O", 0.8978, 0.4099, 0.8533], ["O", 0.2997, 0.4811, 0.8132], ["O", 0.3382, 0.7864, 0.6936], ["O", 0.9177, 0.6966, 0.8929], ["O", 0.2721, 0.1775, 0.8013], ["Si", 0.1678, 0.6665, 0.9531], ["O", 0.9039, 0.4724, 0.7967], ["Ca", 0.9783, 0.3567, 0.7671], ["Ca", 0.7094, 0.474, 0.8967], ["O", 0.4804, 0.5882, 0.7528], ["Ca", 0.4733, 0.6651, 0.9435], ["O", 0.8004, 0.0991, 0.7761], ["O", 0.2038, 0.5481, 0.6431], ["Ca", 0.3046, 0.4811, 0.6108], ["O", 0.3128, 0.6843, 0.9662], ["O", 0.534, 0.1971, 0.647], ["O", 0.9135, 0.9472, 0.9048], ["Ca", 0.9971, 0.6979, 0.7797], ["Ca", 0.8525, 0.8, 0.7247], ["O", 0.5941, 0.4741, 0.8017], ["O", 0.463, 0.5032, 0.6409], ["Si", 0.4313, 0.1702, 0.7213], ["O", 0.965, 0.7378, 0.6931], ["O", 0.5642, 0.7529, 0.8067], ["Ca", 0.4773, 0.3129, 0.6169], ["O", 0.5866, 0.4333, 0.8585], ["O", 0.6502, 0.8372, 0.9617], ["O", 0.2036, 0.2195, 0.6285], ["Ca", 0.5267, 0.4752, 0.7173], ["O", 0.372, 0.6957, 0.5869], ["O", 0.4763, 0.8758, 0.755], ["O", 0.2302, 0.8193, 0.7899], ["O", 0.6791, 0.0588, 0.8438], ["Si", 0.8392, 0.663, 0.6708], ["Ca", 0.8065, 0.2363, 0.8165], ["O", 0.0283, 0.0267, 0.5902], ["O", 0.4986, 0.4952, 0.589], ["Ca", 0.3804, 0.9946, 0.6702], ["Ca", 0.0268, 0.852, 0.6204], ["O", 0.3696, 0.5185, 0.6977], ["O", 0.3643, 0.0507, 0.8508], ["O", 0.9974, 0.211, 0.9049], ["O", 0.8303, 0.6755, 0.5913], ["Ca", 0.6859, 0.3746, 0.7703], ["O", 0.722, 0.9045, 0.7112], ["O", 0.6521, 0.8295, 0.5874], ["Ca", 0.7955, 0.5223, 0.8307], ["O", 0.8936, 0.6049, 0.6461], ["Si", 0.5155, 0.8347, 0.598], ["O", 0.8127, 0.1827, 0.9624], ["Ca", 0.8516, 0.499, 0.6073], ["O", 0.07, 0.2069, 0.6866], ["Ca", 0.4749, 0.9388, 0.8628], ["Ca", 0.6333, 0.2098, 0.9346], ["O", 0.2072, 0.6984, 0.8535], ["Ca", 0.7127, 0.2989, 0.6786], ["Ca", 0.1729, 0.2517, 0.8308], ["Ca", 0.0983, 0.5048, 0.8257], ["O", 0.3688, 0.2328, 0.6994], ["O", 0.7138, 0.5318, 0.6874], ["Ca", 0.3307, 0.2896, 0.9414], ["O", 0.4827, 0.2847, 0.7454], ["O", 0.5438, 0.137, 0.7075], ["O", 0.8271, 0.3665, 0.9123], ["Ca", 0.4965, 0.75, 0.7217], ["Ca", 0.8404, 0.0124, 0.9416], ["O", 0.1382, 0.2832, 0.7503], ["Ca", 0.1844, 0.8595, 0.8314], ["Ca", 0.9043, 0.5262, 0.7218], ["O", 0.1862, 0.1143, 0.9109], ["O", 0.0045, 0.9438, 0.7517], ["Ca", 0.7935, 0.2089, 0.879], ["O", 0.1519, 0.3008, 0.5849], ["O", 0.5167, 0.319, 0.9199], ["Ca", 0.1389, 0.1209, 0.7229], ["Ca", 0.0334, 0.8613, 0.9271], ["O", 0.1118, 0.5811, 0.7445], ["O", 0.3069, 0.173, 0.5866], ["Ca", 0.1155, 0.6685, 0.6723], ["Ca", 0.996, 0.3581, 0.9364], ["Ca", 0.5062, 0.5654, 0.8313], ["O", 0.1583, 0.8056, 0.9623], ["O", 0.1994, 0.8524, 0.6446], ["Ca", 0.3658, 0.6782, 0.7826], ["O", 0.0346, 0.5093, 0.5893], ["O", 0.5194, 0.9756, 0.5868], ["Ca", 0.0377, 0.5847, 0.8841], ["O", 0.1681, 0.6349, 0.9227], ["O", 0.5003, 0.1673, 0.9768], ["Ca", 0.6566, 0.6681, 0.6183], ["O", 0.1625, 0.3265, 0.9611], ["Si", 0.1683, 0.1744, 0.5983], ["O", 0.5592, 0.0782, 0.8986], ["O", 0.5734, 0.17, 0.7959], ["Ca", 0.689, 0.0798, 0.7376], ["O", 0.9408, 0.7547, 0.8256], ["O", 0.7936, 0.1688, 0.6536], ["O", 0.6623, 0.3085, 0.591], ["Ca", 0.3474, 0.3733, 0.7753], ["Ca", 0.6049, 0.9695, 0.7977], ["Ca", 0.6684, 0.6728, 0.7787], ["Ca", 0.1484, 0.4287, 0.7154], ["Ca", 0.0174, 0.3333, 0.657], ["O", 0.0639, 0.0888, 0.8641], ["Ca", 0.2079, 0.7104, 0.6134], ["Si", 0.0465, 0.1008, 0.8956], ["O", 0.977, 0.4454, 0.6879], ["Ca", 0.4106, 0.6627, 0.6636], ["Ca", 0.6416, 0.1261, 0.6216], ["Ca", 0.9995, 0.096, 0.7796], ["Ca", 0.3508, 0.0515, 0.7775], ["Ca", 0.8386, 0.0097, 0.6746], ["O", 0.149, 0.8301, 0.588], ["O", 0.482, 0.4969, 0.9633], ["O", 0.8019, 0.3174, 0.7398], ["O", 0.297, 0.0286, 0.7326], ["Ca", 0.2653, 0.811, 0.7351], ["O", 0.5136, 0.8353, 0.6294], ["O", 0.0296, 0.5316, 0.966], ["O", 0.0192, 0.2744, 0.8102], ["Ca", 0.4805, 0.2473, 0.8255], ["O", 0.7972, 0.6134, 0.7512], ["O", 0.9828, 0.9569, 0.9625], ["Ca", 0.3027, 0.3279, 0.6689]]}, "definitions": "The barrier for holes is the channel's valence edge less the insulator's, and that for electrons is the insulator's conduction edge less the channel's. By our own rule, the glass's valence edge passes over one filled level for every 20 anions, which in oxides usually puts it 0.2 to 0.7 eV under the highest, and with nitrogen can put it further. Its conduction edge passes over up to as many empty levels that are spread over fewer than ten atoms.", "run_times": ["r²SCAN and HSE06 on the channel's crystal (4 atoms): 11 s on 16 vCPUs (Intel Xeon).", "melt, quench and vibrations of the glass with PET-MAD, 6 runs (111 atoms): 1,901 to 1,991 s each on 4 vCPUs (AMD EPYC).", "r²SCAN relaxation of the glass in the DFT code, 6 runs (111 atoms): 88 to 778 s each on 16 vCPUs (AMD EPYC, Intel Xeon).", "levels of the glass in the DFT code, once with HSE06 and twice with dielectric-dependent PBE0, 6 runs (111 atoms): 280 to 540 s each on 16 vCPUs (AMD EPYC, Intel Xeon).", "melt and quench of the insulator on the channel with PET-MAD, 10 runs (295 atoms): 713 to 2,824 s each on 16 vCPUs (AMD EPYC, Intel Xeon).", "r²SCAN relaxation of the stack in the DFT code, 10 runs (385 atoms): 631 to 1,367 s each on 16 vCPUs (AMD EPYC, Intel Xeon)."]}